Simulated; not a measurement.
{"film": "amorphous InGaZnO₄ of low density (4.75 g/cm³)", "defect": "two H in an oxygen vacancy", "method": "Plane-wave PAW DFT in VASP 6.6.1, with the potentials In_d, Ga_d_GW, Zn, O and H, at 450 eV, in a periodic amorphous cell of about 72 metal atoms, made self-consistent at the one k-point (¼, ¼, ¼). Each run begins with a rough one in PBEsol, which in a charged cell gives a BRMIX warning, as it starts from neutral atoms. Every run is a single point at a structure that r²SCAN relaxed in our DFT code, in a cell that a learned potential had quenched. A defect's structure is a minimum from a search about one site. It needn't be the lowest there, nor its charge the stable one. The cell has one defect for about 100 O, and a uniform background cancels any charge. Its O are matched to the perfect film's by the least movement, which also names any vacant site, and a distance from the defect is from the nearest of that site and its H. r²SCAN and LAK are meta-GGAs, and HSE06 is a screened hybrid. A quadrupole coupling, as NMR sees it, is C_Q = eQV_zz/h, where V_zz is the largest principal value in size of the electric field gradient at the nucleus, with the atoms at rest and no spin. η is that tensor's asymmetry, from 0 to 1, and near 1 the sign of C_Q means little. Q is 2.85783 for ²H, −25.58 for ¹⁷O, 772 for ¹¹⁵In, 107 for ⁷¹Ga and 122 for ⁶⁷Zn, in mb (Pyykkö, Mol. Phys. 116, 1328, 2018), the last good to 8%. The cores are frozen, so their polarisation is left out. The atoms described are any H, any hydroxyl's O, the nearest metal to any H on metal and, where electrons are trapped, the nearby metal or pair of metals whose spheres gain most s electrons in r²SCAN. Beside an H, those must also match the metals that hold the electrons in our DFT code. If that leaves no O or no metal, the most changed one is added, which is that within 4 Å whose 1s level the defect moves most, up or down. In, Ga and Zn count as bonded to O within 2.65, 2.35 and 2.5 Å, and to H within 2.45, 2.2 and 2.25, and H to O within 1.3.", "film's_making": "The film is modelled by 8 cubic, periodic and stoichiometric cells of 168 atoms, with no surface and no hydrogen of their own. A learned potential cooled each from a melt, at 10 K/ps from 1,900 to 700 K, in a swollen box that it then released, which left it less dense, with wider voids. r²SCAN relaxed the cells to zero pressure, though a cube keeps a shear stress of about 1 GPa, and aged them: it put a vacancy (neutral, and +2) or a proton at each O, or a hydride beside each metal atom, relaxed, undid that and relaxed again, and kept any form that was over 0.04 eV lower with no O–O or metal–metal bond. A wider search can still find lower ones. A sputtered or ALD film isn't made so, and its structure may differ.", "known_errors": "Against PySCF's r²SCAN with all electrons in 11 small molecules, the gradients at In, Ga and Zn were on average 10 to 12% too small with the usual potentials, and 2 to 4% with semicore ones, which free the next s and p shells. With either they were about 4% too small at O, and 3% too large at H. In four cells of amorphous InGaZnO₄, semicore potentials raised In's by 10%, Ga's by 9% and Zn's by 4%. No value here is corrected for that. In five defects' cells with the usual potentials, a cutoff of 600 eV or four k-points moved an element's in r²SCAN by under 1% on average. No larger cell was tried, and no second code has repeated a film.", "lab_check": "Against seven measured couplings of Zn, Ga and O in crystalline oxides and hydroxides, r²SCAN's median miss was 20%, which misses our bar of 15%, LAK's 20% and HSE06's 18%. r²SCAN's were 20 to 26% too small at three Ga, 43% at the one Zn, and up to 17% too large at three O. With semicore potentials, which we tried afterwards, its median miss was 18%. We found none at In or H, or in a film.", "series": "Quadrupole couplings: pairs of H in oxygen vacancies in amorphous InGaZnO₄ of low density (4.75 g/cm³)", "cell": {"name": "cell 7, site 148", "atoms_with_no_defect": "In24 Ga24 Zn24 O96", "side_Å": 13.74, "film's_density_g/cm³": 4.75}, "charge": "0", "hydrogen_is": "two H on metals", "metals_about_the_vacant_site_in_the_perfect_film": "InGaZn", "atoms_within_4_Å_of_the_defect_or_described_below,_by_their_numbers_in_this_cell,_xyz_in_Å": "the vacant site: 0.94 -0.38 -0.80; H 167: 0.00 0.00 0.00; H 168: 1.68 -0.55 -0.95; Ga 44: -1.01 -0.90 -0.71; In 17: 2.44 0.14 -2.37; Zn 52: 2.60 -0.81 0.53; O 123: -2.69 -0.40 -0.18; O 91: 2.00 -3.16 -1.68; O 164: 3.51 1.52 -1.22; O 78: 1.45 -2.22 1.32; O 162: -0.79 -2.77 -0.28; O 151: 4.21 -1.62 -0.03; O 86: 0.00 -0.27 2.93; Ga 24: 1.01 -3.31 -0.16; O 125: -1.48 -0.67 -2.52; Zn 48: -0.37 -2.02 2.28; O 117: 3.79 -1.29 -3.08; O 102: 2.69 0.64 1.76; O 136: 0.91 -1.12 -3.93; In 16: 4.26 -2.89 -1.60; In 23: 2.22 -2.71 -3.73; O 153: 2.02 1.29 -3.99; Ga 31: 1.75 0.20 3.26; Ga 46: -0.94 -1.40 -4.09; Ga 25: -1.30 0.79 3.65", "nuclei": [{"nucleus": "²H of atom 167", "is": "an H on metal", "neighbours_(and_how_many_O_each_metal_has)": "Ga at 1.53 Å (3 O); nearest O at 2.73 and 2.89 Å; H at 2.00 Å", "C_Q_MHz": {"r²SCAN": 0.083, "LAK": 0.086, "HSE06": 0.083}, "η": {"r²SCAN": 0.02, "LAK": 0.02, "HSE06": 0.02}}, {"nucleus": "²H of atom 168", "is": "an H on metal", "neighbours_(and_how_many_O_each_metal_has)": "In at 1.75 Å (4 O), Zn at 1.76 Å (3 O); nearest O at 2.73 and 2.77 Å; H at 2.00 Å", "C_Q_MHz": {"r²SCAN": 0.063, "LAK": 0.066, "HSE06": 0.065}, "η": {"r²SCAN": 0.47, "LAK": 0.47, "HSE06": 0.48}}, {"nucleus": "¹⁷O of atom 123", "is": "the most changed O within 4 Å", "neighbours_(and_how_many_O_each_metal_has)": "Ga at 1.83 Å (3 O), In at 2.06 Å (6 O), In at 2.13 Å (5 O)", "from_the_defect_Å": 2.73, "in_the_perfect_film": "Ga at 1.84 Å (4 O), In at 2.11 Å (6 O), In at 2.20 Å (5 O)", "moved_from_there_Å": 0.36, "in_the_perfect_film_in_r²SCAN": {"C_Q_MHz": 4.88, "η": 0.36}, "C_Q_MHz": {"r²SCAN": 4.71, "LAK": 4.35, "HSE06": 4.95}, "η": {"r²SCAN": 0.46, "LAK": 0.46, "HSE06": 0.46}}, {"nucleus": "⁷¹Ga of atom 44", "is": "the nearest metal to an H on metal", "neighbours": "O at 1.83, 1.88 and 1.93 Å; H at 1.53 Å; nearest metal In at 2.99 Å", "from_the_defect_Å": 1.53, "in_the_perfect_film": "O at 1.83, 1.84, 1.87 and 1.90 Å; nearest metal In at 3.02 Å", "moved_from_there_Å": 0.33, "in_the_perfect_film_in_r²SCAN": {"C_Q_MHz": -18.2, "η": 0.89}, "C_Q_MHz": {"r²SCAN": -30.9, "LAK": -30.8, "HSE06": -31.5}, "η": {"r²SCAN": 0.29, "LAK": 0.29, "HSE06": 0.28}}, {"nucleus": "¹¹⁵In of atom 17", "is": "the nearest metal to an H on metal", "neighbours": "O at 2.04, 2.09, 2.09 and 2.52 Å; H at 1.75 Å; nearest metal Zn at 3.05 Å", "from_the_defect_Å": 1.75, "in_the_perfect_film": "O at 2.05, 2.06, 2.10, 2.11 and 2.39 Å; nearest metal Zn at 3.03 Å", "moved_from_there_Å": 0.24, "in_the_perfect_film_in_r²SCAN": {"C_Q_MHz": -162, "η": 0.29}, "C_Q_MHz": {"r²SCAN": -285, "LAK": -283, "HSE06": -299}, "η": {"r²SCAN": 0.6, "LAK": 0.59, "HSE06": 0.6}}], "other_atoms_within_4_Å": {"columns": "the atom (and its neighbours), its distance from the defect in Å, C_Q in MHz in the perfect film in r²SCAN, the same here in r²SCAN, LAK and HSE06, and η here in r²SCAN", "rows": ["Zn 52 (3 O and 1 H, was 4 O) 1.76 15.7 19.3 19.1 19.7 0.91", "O 91 (In2Ga) 2.73 -5.32 -5.36 -4.99 -5.58 0.96", "O 164 (In2Ga) 2.77 4.59 4.45 4.15 4.69 0.26", "O 78 (Ga2Zn2) 2.83 -2.97 2.85 2.69 2.95 0.86", "O 162 (Ga2Zn) 2.89 4.76 4.81 4.50 4.92 0.14", "O 151 (InZn2) 2.90 5.52 5.30 4.89 5.52 0.51", "O 86 (Ga2Zn) 2.94 4.80 5.11 4.68 5.30 0.31", "Ga 24 (4 O) 2.95 13.0 -12.3 -12.3 -12.8 0.88", "O 125 (InGa2) 2.98 4.77 5.03 4.60 5.23 0.75", "Zn 48 (4 O) 3.07 30.7 28.3 29.0 28.7 0.39", "O 117 (In3Zn) 3.09 2.61 2.47 2.22 2.65 0.45", "O 102 (GaZn2) 3.13 5.59 5.49 5.09 5.66 0.15", "O 136 (In2Ga2) 3.13 3.58 3.82 3.56 4.01 0.09", "In 16 (6 O) 3.55 -165 -185 -186 -197 0.76", "In 23 (5 O) 3.56 363 363 357 383 0.20", "O 153 (In2Ga) 3.57 5.59 5.54 4.97 5.84 0.07", "Ga 31 (4 O) 3.70 -12.4 -12.4 -12.3 -12.8 0.52", "Ga 46 (4 O) 3.93 26.7 27.4 27.3 28.3 0.32", "Ga 25 (4 O) 3.95 -9.9 9.0 9.0 9.7 0.94"]}, "run_times": ["r²SCAN ground state, with core levels and field gradients, in VASP, 2 runs (168 to 169 atoms): 813 to 931 s each on 16 vCPUs (AMD EPYC).", "LAK ground state, with core levels and field gradients, in VASP (169 atoms): 1,110 s on 16 vCPUs (AMD EPYC).", "HSE06 ground state, with core levels and field gradients, in VASP (169 atoms): 5,714 s on 16 vCPUs (Intel Xeon)."]}